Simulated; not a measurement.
{"series": "XPS shifts: perfect cells of amorphous In–Ga–Zn oxide (In:Ga:Zn = 2:3:1)", "what_changes": "the cell, or the atom", "about": "These values are gathered from the members' own records, and the series may have further members that aren't given here. A pair of members is compared in the methods that have both. The methods disagree on it if two put it in opposite orders, each by more than any stated margin, and it's otherwise too close to tell if one is within that margin. Signs are counted likewise. A percentage is null where the mean size is within the margin. Agreement between methods doesn't show that they're right.", "quantities": [{"quantity": "the binding energy of O 1s less In 3d's, less the same in crystalline In₂O₃, in eV", "methods_and_checks": ["Plane-wave PAW DFT in VASP 6.6.1, with the potentials In_d, Ga_d_GW, Zn, O and H, at 450 eV, in a periodic amorphous cell of about 72 metal atoms, made self-consistent at the one k-point (¼, ¼, ¼). Each run begins with a rough one in PBEsol, which in a charged cell gives a BRMIX warning, as it starts from neutral atoms. Every run is a single point at a structure that r²SCAN relaxed in our DFT code, in a cell that a learned potential had quenched. r²SCAN and LAK are meta-GGAs, and HSE06 is a screened hybrid. A shift is a core electron's binding energy, as XPS sees it, less its element's mean in the perfect cell. An initial-state shift has no hole, and is that of the depth of r²SCAN's 1s level, for the metals too. A shift with the hole comes from the cost in total energy of taking an electron from one atom's O 1s, In 3d, Ga 2p or Zn 2p shell and out of the cell, while the valence electrons relax, without spin, and the atoms and the other core electrons are held. That cost less the 1s level's depth is set against its mean over eight O, or two atoms of that metal, drawn at random from the perfect cell, and the difference is added to the initial-state shift. So a cell's drawn atoms of one element have the same mean shift in every method, and the methods' agreement on the metals is partly by construction. The crystals were relaxed in r²SCAN in VASP, and then run likewise. In, Ga and Zn count as bonded to O within 2.65, 2.35 and 2.5 Å, and to H within 2.45, 2.2 and 2.25, and H to O within 1.3. An initial-state shift can have the wrong sign beside a defect: in our first 450 or so defects, r²SCAN's hole added 0.4 to 1.0 eV at a hydroxyl, and took 0.3 to 1.0 eV from a metal with trapped electrons, 0.2 ± 0.1 from a hydride's metal and 0.1 ± 0.2 from an O beside a vacancy. Beside a charged defect that was alone, with no free carriers, the shifts would be roughly 0.2 eV higher for each positive charge and lower for each negative one, which can be 100% of them, and that isn't added. The few drawn atoms leave the zero of the shifts with a hole unsure by about 0.04 eV, or 8% of a shift of 0.5 eV. In five defects' cells, a cutoff of 600 eV or four k-points moved r²SCAN's shifts by at most 0.01 eV, or 2% of their mean size. Between gases, such shifts were within about 5% of those of PySCF with all electrons, though each metal had only two or three gases. No larger cell was tried, and no second code has repeated a film. Against hydroxyls' measured O 1s shifts in eight crystalline hydroxides and oxyhydroxides, r²SCAN's were 14% (0.16 eV) off on average, mostly too small, which passes our bar of 25%. LAK's and HSE06's were 12% off. In amorphous InGaZnO₄, ZnGa₂O₄ and ZnAl₂O₄, seven separations of O 1s from a metal's line, less the same in that metal's own oxide, were 92% (0.23 eV) off in r²SCAN, which misses that bar, though the sources themselves scatter by 0.1 to 0.3 eV. The shifts of metal–metal bonds in GaSe and InSe had the right sign and were 33% too small, but are too few for a test. No shift at a vacancy or a hydride was checked."], "members": [{"member": "cell 1", "r²SCAN": 0.29, "LAK": 0.3, "HSE06": 0.28}, {"member": "cell 2", "r²SCAN": 0.04, "LAK": 0.04, "HSE06": 0.04}, {"member": "cell 3", "r²SCAN": 0.22, "LAK": 0.2, "HSE06": 0.19}, {"member": "cell 4", "r²SCAN": 0.11, "LAK": 0.11, "HSE06": 0.09}, {"member": "cell 5", "r²SCAN": 0.27, "LAK": 0.25, "HSE06": 0.25}, {"member": "cell 6", "r²SCAN": 0.22, "LAK": 0.24, "HSE06": 0.22}, {"member": "cell 7", "r²SCAN": 0.1, "LAK": 0.1, "HSE06": 0.08}, {"member": "cell 8", "r²SCAN": 0.21, "LAK": 0.24, "HSE06": 0.19}], "agreement": {"margin": 0.05, "all methods": {"on_each_member's_sign": {"agree": 7, "disagree": 0, "too_close_to_tell": 1}, "on_each_pair's_order": {"agree": 18, "disagree": 0, "too_close_to_tell": 10}}, "LAK against r²SCAN": {"on_each_member's_sign": {"agree": 7, "disagree": 0, "too_close_to_tell": 1}, "on_each_pair's_order": {"agree": 20, "disagree": 0, "too_close_to_tell": 8}, "mean_difference": 0.0025, "mean_absolute_difference_as_percent_of_the_mean_size": 6.8, "mean_absolute_difference_in_changes_between_members_as_percent_of_their_mean_size": 19.7}, "HSE06 against r²SCAN": {"on_each_member's_sign": {"agree": 7, "disagree": 0, "too_close_to_tell": 1}, "on_each_pair's_order": {"agree": 19, "disagree": 0, "too_close_to_tell": 9}, "mean_difference": -0.015, "mean_absolute_difference_as_percent_of_the_mean_size": 8.2, "mean_absolute_difference_in_changes_between_members_as_percent_of_their_mean_size": 11.6}}}, {"quantity": "the binding energy of O 1s less Ga 2p's, less the same in crystalline β-Ga₂O₃, in eV", "methods_and_checks": ["Plane-wave PAW DFT in VASP 6.6.1, with the potentials In_d, Ga_d_GW, Zn, O and H, at 450 eV, in a periodic amorphous cell of about 72 metal atoms, made self-consistent at the one k-point (¼, ¼, ¼). Each run begins with a rough one in PBEsol, which in a charged cell gives a BRMIX warning, as it starts from neutral atoms. Every run is a single point at a structure that r²SCAN relaxed in our DFT code, in a cell that a learned potential had quenched. r²SCAN and LAK are meta-GGAs, and HSE06 is a screened hybrid. A shift is a core electron's binding energy, as XPS sees it, less its element's mean in the perfect cell. An initial-state shift has no hole, and is that of the depth of r²SCAN's 1s level, for the metals too. A shift with the hole comes from the cost in total energy of taking an electron from one atom's O 1s, In 3d, Ga 2p or Zn 2p shell and out of the cell, while the valence electrons relax, without spin, and the atoms and the other core electrons are held. That cost less the 1s level's depth is set against its mean over eight O, or two atoms of that metal, drawn at random from the perfect cell, and the difference is added to the initial-state shift. So a cell's drawn atoms of one element have the same mean shift in every method, and the methods' agreement on the metals is partly by construction. The crystals were relaxed in r²SCAN in VASP, and then run likewise. In, Ga and Zn count as bonded to O within 2.65, 2.35 and 2.5 Å, and to H within 2.45, 2.2 and 2.25, and H to O within 1.3. An initial-state shift can have the wrong sign beside a defect: in our first 450 or so defects, r²SCAN's hole added 0.4 to 1.0 eV at a hydroxyl, and took 0.3 to 1.0 eV from a metal with trapped electrons, 0.2 ± 0.1 from a hydride's metal and 0.1 ± 0.2 from an O beside a vacancy. Beside a charged defect that was alone, with no free carriers, the shifts would be roughly 0.2 eV higher for each positive charge and lower for each negative one, which can be 100% of them, and that isn't added. The few drawn atoms leave the zero of the shifts with a hole unsure by about 0.04 eV, or 8% of a shift of 0.5 eV. In five defects' cells, a cutoff of 600 eV or four k-points moved r²SCAN's shifts by at most 0.01 eV, or 2% of their mean size. Between gases, such shifts were within about 5% of those of PySCF with all electrons, though each metal had only two or three gases. No larger cell was tried, and no second code has repeated a film. Against hydroxyls' measured O 1s shifts in eight crystalline hydroxides and oxyhydroxides, r²SCAN's were 14% (0.16 eV) off on average, mostly too small, which passes our bar of 25%. LAK's and HSE06's were 12% off. In amorphous InGaZnO₄, ZnGa₂O₄ and ZnAl₂O₄, seven separations of O 1s from a metal's line, less the same in that metal's own oxide, were 92% (0.23 eV) off in r²SCAN, which misses that bar, though the sources themselves scatter by 0.1 to 0.3 eV. The shifts of metal–metal bonds in GaSe and InSe had the right sign and were 33% too small, but are too few for a test. No shift at a vacancy or a hydride was checked."], "members": [{"member": "cell 1", "r²SCAN": -0.36, "LAK": -0.35, "HSE06": -0.36}, {"member": "cell 2", "r²SCAN": -0.19, "LAK": -0.19, "HSE06": -0.2}, {"member": "cell 3", "r²SCAN": -0.24, "LAK": -0.22, "HSE06": -0.23}, {"member": "cell 4", "r²SCAN": -0.17, "LAK": -0.18, "HSE06": -0.19}, {"member": "cell 5", "r²SCAN": -0.24, "LAK": -0.24, "HSE06": -0.26}, {"member": "cell 6", "r²SCAN": -0.28, "LAK": -0.25, "HSE06": -0.28}, {"member": "cell 7", "r²SCAN": -0.28, "LAK": -0.26, "HSE06": -0.26}, {"member": "cell 8", "r²SCAN": -0.15, "LAK": -0.15, "HSE06": -0.14}], "agreement": {"margin": 0.05, "all methods": {"on_each_member's_sign": {"agree": 8, "disagree": 0}, "on_each_pair's_order": {"agree": 16, "disagree": 0, "too_close_to_tell": 12}}, "LAK against r²SCAN": {"on_each_member's_sign": {"agree": 8, "disagree": 0}, "on_each_pair's_order": {"agree": 16, "disagree": 0, "too_close_to_tell": 12}, "mean_difference": 0.00875, "mean_absolute_difference_as_percent_of_the_mean_size": 4.7, "mean_absolute_difference_in_changes_between_members_as_percent_of_their_mean_size": 19.7}, "HSE06 against r²SCAN": {"on_each_member's_sign": {"agree": 8, "disagree": 0}, "on_each_pair's_order": {"agree": 16, "disagree": 0, "too_close_to_tell": 12}, "mean_difference": -0.00125, "mean_absolute_difference_as_percent_of_the_mean_size": 4.7, "mean_absolute_difference_in_changes_between_members_as_percent_of_their_mean_size": 21.4}}}, {"quantity": "the binding energy of O 1s less Zn 2p's, less the same in crystalline ZnO, in eV", "methods_and_checks": ["Plane-wave PAW DFT in VASP 6.6.1, with the potentials In_d, Ga_d_GW, Zn, O and H, at 450 eV, in a periodic amorphous cell of about 72 metal atoms, made self-consistent at the one k-point (¼, ¼, ¼). Each run begins with a rough one in PBEsol, which in a charged cell gives a BRMIX warning, as it starts from neutral atoms. Every run is a single point at a structure that r²SCAN relaxed in our DFT code, in a cell that a learned potential had quenched. r²SCAN and LAK are meta-GGAs, and HSE06 is a screened hybrid. A shift is a core electron's binding energy, as XPS sees it, less its element's mean in the perfect cell. An initial-state shift has no hole, and is that of the depth of r²SCAN's 1s level, for the metals too. A shift with the hole comes from the cost in total energy of taking an electron from one atom's O 1s, In 3d, Ga 2p or Zn 2p shell and out of the cell, while the valence electrons relax, without spin, and the atoms and the other core electrons are held. That cost less the 1s level's depth is set against its mean over eight O, or two atoms of that metal, drawn at random from the perfect cell, and the difference is added to the initial-state shift. So a cell's drawn atoms of one element have the same mean shift in every method, and the methods' agreement on the metals is partly by construction. The crystals were relaxed in r²SCAN in VASP, and then run likewise. In, Ga and Zn count as bonded to O within 2.65, 2.35 and 2.5 Å, and to H within 2.45, 2.2 and 2.25, and H to O within 1.3. An initial-state shift can have the wrong sign beside a defect: in our first 450 or so defects, r²SCAN's hole added 0.4 to 1.0 eV at a hydroxyl, and took 0.3 to 1.0 eV from a metal with trapped electrons, 0.2 ± 0.1 from a hydride's metal and 0.1 ± 0.2 from an O beside a vacancy. Beside a charged defect that was alone, with no free carriers, the shifts would be roughly 0.2 eV higher for each positive charge and lower for each negative one, which can be 100% of them, and that isn't added. The few drawn atoms leave the zero of the shifts with a hole unsure by about 0.04 eV, or 8% of a shift of 0.5 eV. In five defects' cells, a cutoff of 600 eV or four k-points moved r²SCAN's shifts by at most 0.01 eV, or 2% of their mean size. Between gases, such shifts were within about 5% of those of PySCF with all electrons, though each metal had only two or three gases. No larger cell was tried, and no second code has repeated a film. Against hydroxyls' measured O 1s shifts in eight crystalline hydroxides and oxyhydroxides, r²SCAN's were 14% (0.16 eV) off on average, mostly too small, which passes our bar of 25%. LAK's and HSE06's were 12% off. In amorphous InGaZnO₄, ZnGa₂O₄ and ZnAl₂O₄, seven separations of O 1s from a metal's line, less the same in that metal's own oxide, were 92% (0.23 eV) off in r²SCAN, which misses that bar, though the sources themselves scatter by 0.1 to 0.3 eV. The shifts of metal–metal bonds in GaSe and InSe had the right sign and were 33% too small, but are too few for a test. No shift at a vacancy or a hydride was checked."], "members": [{"member": "cell 1", "r²SCAN": -0.1, "LAK": -0.1, "HSE06": -0.06}, {"member": "cell 2", "r²SCAN": -0.47, "LAK": -0.47, "HSE06": -0.44}, {"member": "cell 3", "r²SCAN": -0.34, "LAK": -0.36, "HSE06": -0.31}, {"member": "cell 4", "r²SCAN": -0.14, "LAK": -0.12, "HSE06": -0.11}, {"member": "cell 5", "r²SCAN": -0.3, "LAK": -0.27, "HSE06": -0.27}, {"member": "cell 6", "r²SCAN": -0.37, "LAK": -0.32, "HSE06": -0.33}, {"member": "cell 7", "r²SCAN": -0.28, "LAK": -0.29, "HSE06": -0.22}, {"member": "cell 8", "r²SCAN": -0.16, "LAK": -0.14, "HSE06": -0.11}], "agreement": {"margin": 0.05, "all methods": {"on_each_member's_sign": {"agree": 8, "disagree": 0}, "on_each_pair's_order": {"agree": 20, "disagree": 0, "too_close_to_tell": 8}}, "LAK against r²SCAN": {"on_each_member's_sign": {"agree": 8, "disagree": 0}, "on_each_pair's_order": {"agree": 20, "disagree": 0, "too_close_to_tell": 8}, "mean_difference": 0.0113, "mean_absolute_difference_as_percent_of_the_mean_size": 6.9, "mean_absolute_difference_in_changes_between_members_as_percent_of_their_mean_size": 17.9}, "HSE06 against r²SCAN": {"on_each_member's_sign": {"agree": 8, "disagree": 0}, "on_each_pair's_order": {"agree": 22, "disagree": 0, "too_close_to_tell": 6}, "mean_difference": 0.0387, "mean_absolute_difference_as_percent_of_the_mean_size": 14.4, "mean_absolute_difference_in_changes_between_members_as_percent_of_their_mean_size": 8.1}}}, {"quantity": "the Ga 2p shift of an atom drawn at random, with the hole, in eV", "methods_and_checks": ["Plane-wave PAW DFT in VASP 6.6.1, with the potentials In_d, Ga_d_GW, Zn, O and H, at 450 eV, in a periodic amorphous cell of about 72 metal atoms, made self-consistent at the one k-point (¼, ¼, ¼). Each run begins with a rough one in PBEsol, which in a charged cell gives a BRMIX warning, as it starts from neutral atoms. Every run is a single point at a structure that r²SCAN relaxed in our DFT code, in a cell that a learned potential had quenched. r²SCAN and LAK are meta-GGAs, and HSE06 is a screened hybrid. A shift is a core electron's binding energy, as XPS sees it, less its element's mean in the perfect cell. An initial-state shift has no hole, and is that of the depth of r²SCAN's 1s level, for the metals too. A shift with the hole comes from the cost in total energy of taking an electron from one atom's O 1s, In 3d, Ga 2p or Zn 2p shell and out of the cell, while the valence electrons relax, without spin, and the atoms and the other core electrons are held. That cost less the 1s level's depth is set against its mean over eight O, or two atoms of that metal, drawn at random from the perfect cell, and the difference is added to the initial-state shift. So a cell's drawn atoms of one element have the same mean shift in every method, and the methods' agreement on the metals is partly by construction. The crystals were relaxed in r²SCAN in VASP, and then run likewise. In, Ga and Zn count as bonded to O within 2.65, 2.35 and 2.5 Å, and to H within 2.45, 2.2 and 2.25, and H to O within 1.3. An initial-state shift can have the wrong sign beside a defect: in our first 450 or so defects, r²SCAN's hole added 0.4 to 1.0 eV at a hydroxyl, and took 0.3 to 1.0 eV from a metal with trapped electrons, 0.2 ± 0.1 from a hydride's metal and 0.1 ± 0.2 from an O beside a vacancy. Beside a charged defect that was alone, with no free carriers, the shifts would be roughly 0.2 eV higher for each positive charge and lower for each negative one, which can be 100% of them, and that isn't added. The few drawn atoms leave the zero of the shifts with a hole unsure by about 0.04 eV, or 8% of a shift of 0.5 eV. In five defects' cells, a cutoff of 600 eV or four k-points moved r²SCAN's shifts by at most 0.01 eV, or 2% of their mean size. Between gases, such shifts were within about 5% of those of PySCF with all electrons, though each metal had only two or three gases. No larger cell was tried, and no second code has repeated a film. Against hydroxyls' measured O 1s shifts in eight crystalline hydroxides and oxyhydroxides, r²SCAN's were 14% (0.16 eV) off on average, mostly too small, which passes our bar of 25%. LAK's and HSE06's were 12% off. In amorphous InGaZnO₄, ZnGa₂O₄ and ZnAl₂O₄, seven separations of O 1s from a metal's line, less the same in that metal's own oxide, were 92% (0.23 eV) off in r²SCAN, which misses that bar, though the sources themselves scatter by 0.1 to 0.3 eV. The shifts of metal–metal bonds in GaSe and InSe had the right sign and were 33% too small, but are too few for a test. No shift at a vacancy or a hydride was checked."], "members": [{"member": "cell 1, Ga 28 (4 O)", "r²SCAN": -0.15, "LAK": -0.17, "HSE06": -0.15}, {"member": "cell 1, Ga 37 (4 O)", "r²SCAN": 0.26, "LAK": 0.28, "HSE06": 0.26}, {"member": "cell 2, Ga 42 (4 O)", "r²SCAN": 0.5, "LAK": 0.48, "HSE06": 0.52}, {"member": "cell 2, Ga 44 (5 O)", "r²SCAN": 0.22, "LAK": 0.24, "HSE06": 0.21}, {"member": "cell 3, Ga 27 (4 O)", "r²SCAN": 0.03, "LAK": 0.02, "HSE06": 0.05}, {"member": "cell 3, Ga 54 (4 O)", "r²SCAN": -0.18, "LAK": -0.17, "HSE06": -0.19}, {"member": "cell 4, Ga 45 (4 O)", "r²SCAN": 0.38, "LAK": 0.39, "HSE06": 0.37}, {"member": "cell 4, Ga 54 (4 O)", "r²SCAN": 0.38, "LAK": 0.37, "HSE06": 0.39}, {"member": "cell 5, Ga 39 (4 O)", "r²SCAN": -0.17, "LAK": -0.2, "HSE06": -0.18}, {"member": "cell 5, Ga 59 (5 O)", "r²SCAN": 0.28, "LAK": 0.31, "HSE06": 0.29}, {"member": "cell 6, Ga 39 (5 O)", "r²SCAN": -0.13, "LAK": -0.1, "HSE06": -0.13}, {"member": "cell 6, Ga 50 (4 O)", "r²SCAN": 0.15, "LAK": 0.12, "HSE06": 0.15}, {"member": "cell 7, Ga 33 (4 O)", "r²SCAN": -0.26, "LAK": -0.26, "HSE06": -0.25}, {"member": "cell 7, Ga 46 (4 O)", "r²SCAN": -0.46, "LAK": -0.46, "HSE06": -0.47}, {"member": "cell 8, Ga 28 (5 O)", "r²SCAN": 0.23, "LAK": 0.25, "HSE06": 0.22}, {"member": "cell 8, Ga 42 (4 O)", "r²SCAN": 0.34, "LAK": 0.33, "HSE06": 0.35}], "agreement": {"margin": 0.05, "all methods": {"on_each_member's_sign": {"agree": 15, "disagree": 0, "too_close_to_tell": 1}, "on_each_pair's_order": {"agree": 104, "disagree": 0, "too_close_to_tell": 16}}, "LAK against r²SCAN": {"on_each_member's_sign": {"agree": 15, "disagree": 0, "too_close_to_tell": 1}, "on_each_pair's_order": {"agree": 104, "disagree": 0, "too_close_to_tell": 16}, "mean_difference": 0.000625, "mean_absolute_difference_as_percent_of_the_mean_size": 6.6, "mean_absolute_difference_in_changes_between_members_as_percent_of_their_mean_size": 7.3}, "HSE06 against r²SCAN": {"on_each_member's_sign": {"agree": 15, "disagree": 0, "too_close_to_tell": 1}, "on_each_pair's_order": {"agree": 106, "disagree": 0, "too_close_to_tell": 14}, "mean_difference": 0.00125, "mean_absolute_difference_as_percent_of_the_mean_size": 3.4, "mean_absolute_difference_in_changes_between_members_as_percent_of_their_mean_size": 3.8}}}, {"quantity": "the In 3d shift of an atom drawn at random, with the hole, in eV", "methods_and_checks": ["Plane-wave PAW DFT in VASP 6.6.1, with the potentials In_d, Ga_d_GW, Zn, O and H, at 450 eV, in a periodic amorphous cell of about 72 metal atoms, made self-consistent at the one k-point (¼, ¼, ¼). Each run begins with a rough one in PBEsol, which in a charged cell gives a BRMIX warning, as it starts from neutral atoms. Every run is a single point at a structure that r²SCAN relaxed in our DFT code, in a cell that a learned potential had quenched. r²SCAN and LAK are meta-GGAs, and HSE06 is a screened hybrid. A shift is a core electron's binding energy, as XPS sees it, less its element's mean in the perfect cell. An initial-state shift has no hole, and is that of the depth of r²SCAN's 1s level, for the metals too. A shift with the hole comes from the cost in total energy of taking an electron from one atom's O 1s, In 3d, Ga 2p or Zn 2p shell and out of the cell, while the valence electrons relax, without spin, and the atoms and the other core electrons are held. That cost less the 1s level's depth is set against its mean over eight O, or two atoms of that metal, drawn at random from the perfect cell, and the difference is added to the initial-state shift. So a cell's drawn atoms of one element have the same mean shift in every method, and the methods' agreement on the metals is partly by construction. The crystals were relaxed in r²SCAN in VASP, and then run likewise. In, Ga and Zn count as bonded to O within 2.65, 2.35 and 2.5 Å, and to H within 2.45, 2.2 and 2.25, and H to O within 1.3. An initial-state shift can have the wrong sign beside a defect: in our first 450 or so defects, r²SCAN's hole added 0.4 to 1.0 eV at a hydroxyl, and took 0.3 to 1.0 eV from a metal with trapped electrons, 0.2 ± 0.1 from a hydride's metal and 0.1 ± 0.2 from an O beside a vacancy. Beside a charged defect that was alone, with no free carriers, the shifts would be roughly 0.2 eV higher for each positive charge and lower for each negative one, which can be 100% of them, and that isn't added. The few drawn atoms leave the zero of the shifts with a hole unsure by about 0.04 eV, or 8% of a shift of 0.5 eV. In five defects' cells, a cutoff of 600 eV or four k-points moved r²SCAN's shifts by at most 0.01 eV, or 2% of their mean size. Between gases, such shifts were within about 5% of those of PySCF with all electrons, though each metal had only two or three gases. No larger cell was tried, and no second code has repeated a film. Against hydroxyls' measured O 1s shifts in eight crystalline hydroxides and oxyhydroxides, r²SCAN's were 14% (0.16 eV) off on average, mostly too small, which passes our bar of 25%. LAK's and HSE06's were 12% off. In amorphous InGaZnO₄, ZnGa₂O₄ and ZnAl₂O₄, seven separations of O 1s from a metal's line, less the same in that metal's own oxide, were 92% (0.23 eV) off in r²SCAN, which misses that bar, though the sources themselves scatter by 0.1 to 0.3 eV. The shifts of metal–metal bonds in GaSe and InSe had the right sign and were 33% too small, but are too few for a test. No shift at a vacancy or a hydride was checked."], "members": [{"member": "cell 1, In 14 (6 O)", "r²SCAN": 0.14, "LAK": 0.15, "HSE06": 0.15}, {"member": "cell 1, In 4 (6 O)", "r²SCAN": -0.49, "LAK": -0.5, "HSE06": -0.5}, {"member": "cell 2, In 18 (6 O)", "r²SCAN": -0.09, "LAK": -0.07, "HSE06": -0.07}, {"member": "cell 2, In 3 (6 O)", "r²SCAN": -0.64, "LAK": -0.65, "HSE06": -0.65}, {"member": "cell 3, In 0 (6 O)", "r²SCAN": -0.14, "LAK": -0.16, "HSE06": -0.14}, {"member": "cell 3, In 20 (6 O)", "r²SCAN": 0.3, "LAK": 0.32, "HSE06": 0.3}, {"member": "cell 4, In 1 (5 O)", "r²SCAN": -0.27, "LAK": -0.29, "HSE06": -0.26}, {"member": "cell 4, In 8 (6 O)", "r²SCAN": 0.09, "LAK": 0.11, "HSE06": 0.08}, {"member": "cell 5, In 11 (6 O)", "r²SCAN": 0.05, "LAK": 0.03, "HSE06": 0.05}, {"member": "cell 5, In 16 (6 O)", "r²SCAN": 0.09, "LAK": 0.11, "HSE06": 0.09}, {"member": "cell 6, In 15 (5 O)", "r²SCAN": 0.0, "LAK": 0.0, "HSE06": 0.01}, {"member": "cell 6, In 22 (6 O)", "r²SCAN": 0.04, "LAK": 0.04, "HSE06": 0.03}, {"member": "cell 7, In 14 (6 O)", "r²SCAN": 0.09, "LAK": 0.09, "HSE06": 0.1}, {"member": "cell 7, In 21 (6 O)", "r²SCAN": -0.25, "LAK": -0.26, "HSE06": -0.26}, {"member": "cell 8, In 1 (5 O)", "r²SCAN": -0.29, "LAK": -0.29, "HSE06": -0.3}, {"member": "cell 8, In 7 (5 O)", "r²SCAN": -0.08, "LAK": -0.08, "HSE06": -0.07}], "agreement": {"margin": 0.05, "all methods": {"on_each_member's_sign": {"agree": 13, "disagree": 0, "too_close_to_tell": 3}, "on_each_pair's_order": {"agree": 100, "disagree": 0, "too_close_to_tell": 20}}, "LAK against r²SCAN": {"on_each_member's_sign": {"agree": 13, "disagree": 0, "too_close_to_tell": 3}, "on_each_pair's_order": {"agree": 100, "disagree": 0, "too_close_to_tell": 20}, "mean_difference": 0.0, "mean_absolute_difference_as_percent_of_the_mean_size": 5.9, "mean_absolute_difference_in_changes_between_members_as_percent_of_their_mean_size": 6.0}, "HSE06 against r²SCAN": {"on_each_member's_sign": {"agree": 13, "disagree": 0, "too_close_to_tell": 3}, "on_each_pair's_order": {"agree": 100, "disagree": 0, "too_close_to_tell": 20}, "mean_difference": 0.000625, "mean_absolute_difference_as_percent_of_the_mean_size": 4.3, "mean_absolute_difference_in_changes_between_members_as_percent_of_their_mean_size": 4.0}}}, {"quantity": "the O 1s shift of an atom drawn at random, with the hole, in eV", "methods_and_checks": ["Plane-wave PAW DFT in VASP 6.6.1, with the potentials In_d, Ga_d_GW, Zn, O and H, at 450 eV, in a periodic amorphous cell of about 72 metal atoms, made self-consistent at the one k-point (¼, ¼, ¼). Each run begins with a rough one in PBEsol, which in a charged cell gives a BRMIX warning, as it starts from neutral atoms. Every run is a single point at a structure that r²SCAN relaxed in our DFT code, in a cell that a learned potential had quenched. r²SCAN and LAK are meta-GGAs, and HSE06 is a screened hybrid. A shift is a core electron's binding energy, as XPS sees it, less its element's mean in the perfect cell. An initial-state shift has no hole, and is that of the depth of r²SCAN's 1s level, for the metals too. A shift with the hole comes from the cost in total energy of taking an electron from one atom's O 1s, In 3d, Ga 2p or Zn 2p shell and out of the cell, while the valence electrons relax, without spin, and the atoms and the other core electrons are held. That cost less the 1s level's depth is set against its mean over eight O, or two atoms of that metal, drawn at random from the perfect cell, and the difference is added to the initial-state shift. So a cell's drawn atoms of one element have the same mean shift in every method, and the methods' agreement on the metals is partly by construction. The crystals were relaxed in r²SCAN in VASP, and then run likewise. In, Ga and Zn count as bonded to O within 2.65, 2.35 and 2.5 Å, and to H within 2.45, 2.2 and 2.25, and H to O within 1.3. An initial-state shift can have the wrong sign beside a defect: in our first 450 or so defects, r²SCAN's hole added 0.4 to 1.0 eV at a hydroxyl, and took 0.3 to 1.0 eV from a metal with trapped electrons, 0.2 ± 0.1 from a hydride's metal and 0.1 ± 0.2 from an O beside a vacancy. Beside a charged defect that was alone, with no free carriers, the shifts would be roughly 0.2 eV higher for each positive charge and lower for each negative one, which can be 100% of them, and that isn't added. The few drawn atoms leave the zero of the shifts with a hole unsure by about 0.04 eV, or 8% of a shift of 0.5 eV. In five defects' cells, a cutoff of 600 eV or four k-points moved r²SCAN's shifts by at most 0.01 eV, or 2% of their mean size. Between gases, such shifts were within about 5% of those of PySCF with all electrons, though each metal had only two or three gases. No larger cell was tried, and no second code has repeated a film. Against hydroxyls' measured O 1s shifts in eight crystalline hydroxides and oxyhydroxides, r²SCAN's were 14% (0.16 eV) off on average, mostly too small, which passes our bar of 25%. LAK's and HSE06's were 12% off. In amorphous InGaZnO₄, ZnGa₂O₄ and ZnAl₂O₄, seven separations of O 1s from a metal's line, less the same in that metal's own oxide, were 92% (0.23 eV) off in r²SCAN, which misses that bar, though the sources themselves scatter by 0.1 to 0.3 eV. The shifts of metal–metal bonds in GaSe and InSe had the right sign and were 33% too small, but are too few for a test. No shift at a vacancy or a hydride was checked."], "members": [{"member": "cell 1, O 106 (In2Zn2)", "r²SCAN": 0.09, "LAK": 0.09, "HSE06": 0.09}, {"member": "cell 1, O 117 (In2Zn2)", "r²SCAN": -0.54, "LAK": -0.57, "HSE06": -0.56}, {"member": "cell 1, O 131 (InGa2Zn)", "r²SCAN": 0.21, "LAK": 0.23, "HSE06": 0.21}, {"member": "cell 1, O 145 (InGaZn2)", "r²SCAN": -0.1, "LAK": -0.11, "HSE06": -0.1}, {"member": "cell 1, O 161 (InGa2)", "r²SCAN": 0.41, "LAK": 0.44, "HSE06": 0.42}, {"member": "cell 1, O 167 (InGa2Zn)", "r²SCAN": 0.0, "LAK": -0.01, "HSE06": 0.0}, {"member": "cell 1, O 80 (Ga2Zn)", "r²SCAN": 0.35, "LAK": 0.37, "HSE06": 0.35}, {"member": "cell 1, O 81 (Ga2Zn2)", "r²SCAN": -0.09, "LAK": -0.11, "HSE06": -0.09}, {"member": "cell 2, O 104 (In2Ga2)", "r²SCAN": 0.54, "LAK": 0.56, "HSE06": 0.56}, {"member": "cell 2, O 109 (GaZn3)", "r²SCAN": 0.65, "LAK": 0.64, "HSE06": 0.65}, {"member": "cell 2, O 111 (Ga2Zn)", "r²SCAN": -0.45, "LAK": -0.45, "HSE06": -0.48}, {"member": "cell 2, O 135 (In3Ga)", "r²SCAN": 0.09, "LAK": 0.08, "HSE06": 0.11}, {"member": "cell 2, O 136 (Ga2Zn)", "r²SCAN": -0.09, "LAK": -0.11, "HSE06": -0.12}, {"member": "cell 2, O 147 (In4)", "r²SCAN": -0.12, "LAK": -0.12, "HSE06": -0.1}, {"member": "cell 2, O 86 (In2Ga)", "r²SCAN": -0.72, "LAK": -0.74, "HSE06": -0.74}, {"member": "cell 2, O 87 (InGaZn)", "r²SCAN": 0.62, "LAK": 0.66, "HSE06": 0.65}, {"member": "cell 3, O 118 (InGa2)", "r²SCAN": -0.25, "LAK": -0.25, "HSE06": -0.26}, {"member": "cell 3, O 131 (In2GaZn)", "r²SCAN": -0.19, "LAK": -0.22, "HSE06": -0.19}, {"member": "cell 3, O 143 (In2Zn)", "r²SCAN": -0.83, "LAK": -0.84, "HSE06": -0.83}, {"member": "cell 3, O 144 (In2Ga)", "r²SCAN": -0.61, "LAK": -0.6, "HSE06": -0.61}, {"member": "cell 3, O 155 (In2GaZn)", "r²SCAN": -0.74, "LAK": -0.76, "HSE06": -0.76}, {"member": "cell 3, O 163 (InGa2)", "r²SCAN": 0.04, "LAK": 0.04, "HSE06": 0.04}, {"member": "cell 3, O 78 (Ga2Zn)", "r²SCAN": -0.03, "LAK": 0.0, "HSE06": -0.03}, {"member": "cell 3, O 82 (Ga3)", "r²SCAN": 0.66, "LAK": 0.66, "HSE06": 0.69}, {"member": "cell 4, O 103 (InGa2)", "r²SCAN": -0.48, "LAK": -0.47, "HSE06": -0.5}, {"member": "cell 4, O 146 (In2Ga2)", "r²SCAN": 0.58, "LAK": 0.58, "HSE06": 0.6}, {"member": "cell 4, O 147 (In2GaZn)", "r²SCAN": -0.62, "LAK": -0.62, "HSE06": -0.64}, {"member": "cell 4, O 77 (In2GaZn)", "r²SCAN": -0.62, "LAK": -0.62, "HSE06": -0.63}, {"member": "cell 4, O 84 (InGa2)", "r²SCAN": -0.24, "LAK": -0.23, "HSE06": -0.27}, {"member": "cell 4, O 97 (In3Ga)", "r²SCAN": -0.53, "LAK": -0.54, "HSE06": -0.52}, {"member": "cell 4, O 98 (Ga3)", "r²SCAN": 0.89, "LAK": 0.91, "HSE06": 0.91}, {"member": "cell 4, O 99 (InGa2)", "r²SCAN": 0.5, "LAK": 0.49, "HSE06": 0.53}, {"member": "cell 5, O 103 (Ga2)", "r²SCAN": -0.29, "LAK": -0.28, "HSE06": -0.3}, {"member": "cell 5, O 128 (Ga2Zn)", "r²SCAN": 0.12, "LAK": 0.12, "HSE06": 0.12}, {"member": "cell 5, O 146 (InGa2)", "r²SCAN": -0.22, "LAK": -0.19, "HSE06": -0.22}, {"member": "cell 5, O 156 (Ga2Zn)", "r²SCAN": 0.09, "LAK": 0.1, "HSE06": 0.08}, {"member": "cell 5, O 162 (In2Ga)", "r²SCAN": -0.19, "LAK": -0.2, "HSE06": -0.18}, {"member": "cell 5, O 170 (In2Ga)", "r²SCAN": -0.14, "LAK": -0.16, "HSE06": -0.13}, {"member": "cell 5, O 90 (Ga2Zn2)", "r²SCAN": 0.27, "LAK": 0.24, "HSE06": 0.26}, {"member": "cell 5, O 98 (In3)", "r²SCAN": -0.82, "LAK": -0.84, "HSE06": -0.83}, {"member": "cell 6, O 103 (InGa2)", "r²SCAN": 0.12, "LAK": 0.13, "HSE06": 0.12}, {"member": "cell 6, O 104 (In2Ga)", "r²SCAN": -0.24, "LAK": -0.24, "HSE06": -0.26}, {"member": "cell 6, O 145 (InGa2Zn)", "r²SCAN": 0.66, "LAK": 0.68, "HSE06": 0.67}, {"member": "cell 6, O 161 (InGa2)", "r²SCAN": -0.43, "LAK": -0.45, "HSE06": -0.45}, {"member": "cell 6, O 172 (In2GaZn)", "r²SCAN": 0.11, "LAK": 0.08, "HSE06": 0.1}, {"member": "cell 6, O 75 (In2Ga)", "r²SCAN": -0.02, "LAK": -0.02, "HSE06": -0.01}, {"member": "cell 6, O 92 (InGa2)", "r²SCAN": 0.59, "LAK": 0.59, "HSE06": 0.61}, {"member": "cell 6, O 97 (InGa3)", "r²SCAN": 0.54, "LAK": 0.55, "HSE06": 0.54}, {"member": "cell 7, O 107 (In3)", "r²SCAN": -0.6, "LAK": -0.6, "HSE06": -0.6}, {"member": "cell 7, O 117 (In2GaZn)", "r²SCAN": -0.12, "LAK": -0.15, "HSE06": -0.12}, {"member": "cell 7, O 171 (InGa2)", "r²SCAN": 0.31, "LAK": 0.33, "HSE06": 0.31}, {"member": "cell 7, O 172 (In2Ga2)", "r²SCAN": 0.41, "LAK": 0.41, "HSE06": 0.44}, {"member": "cell 7, O 72 (InGaZn)", "r²SCAN": -0.07, "LAK": -0.09, "HSE06": -0.09}, {"member": "cell 7, O 80 (InGa2Zn)", "r²SCAN": 0.4, "LAK": 0.42, "HSE06": 0.4}, {"member": "cell 7, O 92 (InGa2)", "r²SCAN": -0.08, "LAK": -0.07, "HSE06": -0.08}, {"member": "cell 7, O 99 (Ga2Zn)", "r²SCAN": -0.44, "LAK": -0.44, "HSE06": -0.47}, {"member": "cell 8, O 130 (Ga3)", "r²SCAN": 0.43, "LAK": 0.43, "HSE06": 0.42}, {"member": "cell 8, O 165 (Ga2Zn2)", "r²SCAN": 0.85, "LAK": 0.85, "HSE06": 0.87}, {"member": "cell 8, O 74 (InGaZn)", "r²SCAN": -0.28, "LAK": -0.3, "HSE06": -0.3}, {"member": "cell 8, O 78 (InGa2)", "r²SCAN": -0.11, "LAK": -0.12, "HSE06": -0.11}, {"member": "cell 8, O 85 (In2Ga)", "r²SCAN": -0.02, "LAK": -0.02, "HSE06": -0.02}, {"member": "cell 8, O 87 (Ga3)", "r²SCAN": 0.67, "LAK": 0.68, "HSE06": 0.68}, {"member": "cell 8, O 98 (In2Ga)", "r²SCAN": 0.11, "LAK": 0.13, "HSE06": 0.12}, {"member": "cell 8, O 99 (In2Ga)", "r²SCAN": -0.48, "LAK": -0.49, "HSE06": -0.49}], "agreement": {"margin": 0.05, "all methods": {"on_each_member's_sign": {"agree": 59, "disagree": 0, "too_close_to_tell": 5}, "on_each_pair's_order": {"agree": 1851, "disagree": 0, "too_close_to_tell": 165}}, "LAK against r²SCAN": {"on_each_member's_sign": {"agree": 59, "disagree": 0, "too_close_to_tell": 5}, "on_each_pair's_order": {"agree": 1857, "disagree": 0, "too_close_to_tell": 159}, "mean_difference": -0.000781, "mean_absolute_difference_as_percent_of_the_mean_size": 3.5, "mean_absolute_difference_in_changes_between_members_as_percent_of_their_mean_size": 3.7}, "HSE06 against r²SCAN": {"on_each_member's_sign": {"agree": 59, "disagree": 0, "too_close_to_tell": 5}, "on_each_pair's_order": {"agree": 1864, "disagree": 0, "too_close_to_tell": 152}, "mean_difference": -0.000781, "mean_absolute_difference_as_percent_of_the_mean_size": 3.2, "mean_absolute_difference_in_changes_between_members_as_percent_of_their_mean_size": 3.4}}}, {"quantity": "the Zn 2p shift of an atom drawn at random, with the hole, in eV", "methods_and_checks": ["Plane-wave PAW DFT in VASP 6.6.1, with the potentials In_d, Ga_d_GW, Zn, O and H, at 450 eV, in a periodic amorphous cell of about 72 metal atoms, made self-consistent at the one k-point (¼, ¼, ¼). Each run begins with a rough one in PBEsol, which in a charged cell gives a BRMIX warning, as it starts from neutral atoms. Every run is a single point at a structure that r²SCAN relaxed in our DFT code, in a cell that a learned potential had quenched. r²SCAN and LAK are meta-GGAs, and HSE06 is a screened hybrid. A shift is a core electron's binding energy, as XPS sees it, less its element's mean in the perfect cell. An initial-state shift has no hole, and is that of the depth of r²SCAN's 1s level, for the metals too. A shift with the hole comes from the cost in total energy of taking an electron from one atom's O 1s, In 3d, Ga 2p or Zn 2p shell and out of the cell, while the valence electrons relax, without spin, and the atoms and the other core electrons are held. That cost less the 1s level's depth is set against its mean over eight O, or two atoms of that metal, drawn at random from the perfect cell, and the difference is added to the initial-state shift. So a cell's drawn atoms of one element have the same mean shift in every method, and the methods' agreement on the metals is partly by construction. The crystals were relaxed in r²SCAN in VASP, and then run likewise. In, Ga and Zn count as bonded to O within 2.65, 2.35 and 2.5 Å, and to H within 2.45, 2.2 and 2.25, and H to O within 1.3. An initial-state shift can have the wrong sign beside a defect: in our first 450 or so defects, r²SCAN's hole added 0.4 to 1.0 eV at a hydroxyl, and took 0.3 to 1.0 eV from a metal with trapped electrons, 0.2 ± 0.1 from a hydride's metal and 0.1 ± 0.2 from an O beside a vacancy. Beside a charged defect that was alone, with no free carriers, the shifts would be roughly 0.2 eV higher for each positive charge and lower for each negative one, which can be 100% of them, and that isn't added. The few drawn atoms leave the zero of the shifts with a hole unsure by about 0.04 eV, or 8% of a shift of 0.5 eV. In five defects' cells, a cutoff of 600 eV or four k-points moved r²SCAN's shifts by at most 0.01 eV, or 2% of their mean size. Between gases, such shifts were within about 5% of those of PySCF with all electrons, though each metal had only two or three gases. No larger cell was tried, and no second code has repeated a film. Against hydroxyls' measured O 1s shifts in eight crystalline hydroxides and oxyhydroxides, r²SCAN's were 14% (0.16 eV) off on average, mostly too small, which passes our bar of 25%. LAK's and HSE06's were 12% off. In amorphous InGaZnO₄, ZnGa₂O₄ and ZnAl₂O₄, seven separations of O 1s from a metal's line, less the same in that metal's own oxide, were 92% (0.23 eV) off in r²SCAN, which misses that bar, though the sources themselves scatter by 0.1 to 0.3 eV. The shifts of metal–metal bonds in GaSe and InSe had the right sign and were 33% too small, but are too few for a test. No shift at a vacancy or a hydride was checked."], "members": [{"member": "cell 1, Zn 69 (4 O)", "r²SCAN": 0.15, "LAK": 0.14, "HSE06": 0.14}, {"member": "cell 1, Zn 70 (4 O)", "r²SCAN": 0.41, "LAK": 0.42, "HSE06": 0.42}, {"member": "cell 2, Zn 67 (5 O)", "r²SCAN": -0.04, "LAK": -0.02, "HSE06": -0.06}, {"member": "cell 2, Zn 71 (4 O)", "r²SCAN": 0.15, "LAK": 0.12, "HSE06": 0.16}, {"member": "cell 3, Zn 66 (5 O)", "r²SCAN": 0.14, "LAK": 0.18, "HSE06": 0.14}, {"member": "cell 3, Zn 68 (4 O)", "r²SCAN": -0.2, "LAK": -0.24, "HSE06": -0.2}, {"member": "cell 4, Zn 64 (4 O)", "r²SCAN": 0.12, "LAK": 0.11, "HSE06": 0.12}, {"member": "cell 4, Zn 66 (5 O)", "r²SCAN": 0.2, "LAK": 0.21, "HSE06": 0.2}, {"member": "cell 5, Zn 60 (4 O)", "r²SCAN": 0.34, "LAK": 0.33, "HSE06": 0.36}, {"member": "cell 5, Zn 65 (4 O)", "r²SCAN": -0.1, "LAK": -0.09, "HSE06": -0.12}, {"member": "cell 6, Zn 66 (4 O)", "r²SCAN": 0.16, "LAK": 0.19, "HSE06": 0.16}, {"member": "cell 6, Zn 67 (4 O)", "r²SCAN": -0.04, "LAK": -0.07, "HSE06": -0.04}, {"member": "cell 7, Zn 61 (5 O)", "r²SCAN": 0.07, "LAK": 0.1, "HSE06": 0.07}, {"member": "cell 7, Zn 65 (4 O)", "r²SCAN": -0.05, "LAK": -0.08, "HSE06": -0.06}, {"member": "cell 8, Zn 63 (4 O)", "r²SCAN": 0.16, "LAK": 0.16, "HSE06": 0.17}, {"member": "cell 8, Zn 66 (4 O)", "r²SCAN": 0.24, "LAK": 0.25, "HSE06": 0.24}], "agreement": {"margin": 0.05, "all methods": {"on_each_member's_sign": {"agree": 13, "disagree": 0, "too_close_to_tell": 3}, "on_each_pair's_order": {"agree": 91, "disagree": 0, "too_close_to_tell": 29}}, "LAK against r²SCAN": {"on_each_member's_sign": {"agree": 13, "disagree": 0, "too_close_to_tell": 3}, "on_each_pair's_order": {"agree": 91, "disagree": 0, "too_close_to_tell": 29}, "mean_difference": 0.0, "mean_absolute_difference_as_percent_of_the_mean_size": 12.5, "mean_absolute_difference_in_changes_between_members_as_percent_of_their_mean_size": 15.3}, "HSE06 against r²SCAN": {"on_each_member's_sign": {"agree": 13, "disagree": 0, "too_close_to_tell": 3}, "on_each_pair's_order": {"agree": 95, "disagree": 0, "too_close_to_tell": 25}, "mean_difference": -0.000625, "mean_absolute_difference_as_percent_of_the_mean_size": 4.3, "mean_absolute_difference_in_changes_between_members_as_percent_of_their_mean_size": 6.3}}}]}